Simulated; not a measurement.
{"formula": "MgGeN2", "space_group": "Cm", "property": "relaxed structure and formation energy", "method": {"name": "r²SCAN", "program": "dft", "known_error": "On compounds other than oxides and halides in our tests, it missed measured formation enthalpies by 0.06 eV per atom and volumes by 1.6% on average. Its competing phases and elements may have used any of our builds. Put on one zero, their energies agreed within 0.13 meV per atom in nine of ten, but about one magnetic run in fifty ended in another state."}, "notes": ["A learned potential took the relaxation's first steps, and DFT finished it. No distortion of lower symmetry was looked for, except any that an order of spins or orbitals brings, so the crystal may be unstable against one.", "The hull is built from a list of measured and predicted phases of these elements, in the same method. Most of those were relaxed by a learned potential and then loosely by DFT, which in a few left the potential's cell as it was.", "A label such as Mg1 counts that element's sites, in the structure's order.", "The formation energy is relative to hcp Mg, diamond Ge and N₂ molecules.", "The gap in r²SCAN is typically 20 to 30% too narrow, by our tests."], "structure": {"cell": {"a": 10.547, "b": 3.149, "c": 5.738, "beta": 98.56}, "sites": [["Mg", "2a", 0, 0, 0], ["Mg", "2a", 0.2491, 0, 0.7536], ["Ge", "2a", 0.4955, 0, 0.5144], ["Ge", "2a", 0.7463, 0, 0.2661], ["N", "2a", 0.2004, 0, 0.0944], ["N", "2a", 0.4428, 0, 0.7956], ["N", "2a", 0.6728, 0, 0.5405], ["N", "2a", 0.9296, 0, 0.3325]], "relaxed_in": "r²SCAN", "before_relaxation": {"source": "a calculated one from the Alexandria database", "space_group": "Cm", "cell": {"a": 10.653, "b": 3.182, "c": 5.795, "beta": 98.52}, "sites": [["Mg", "2a", 0, 0, 0], ["Mg", "2a", 0.2491, 0, 0.7541], ["Ge", "2a", 0.4956, 0, 0.5153], ["Ge", "2a", 0.7462, 0, 0.2668], ["N", "2a", 0.2002, 0, 0.0943], ["N", "2a", 0.4427, 0, 0.7959], ["N", "2a", 0.673, 0, 0.5417], ["N", "2a", 0.9297, 0, 0.3318]]}}, "values": {"formation_energy_eV_per_atom": -0.635, "energy_above_hull_meV_per_atom": 99, "cohesive_energy_eV_per_atom": 4.43, "band_gap_eV": 1.92, "gap_is_direct": false, "least_direct_gap_eV": 1.95, "density_g_per_cm3": 4.4, "volume_Å3_per_atom": 11.78, "magnetic_order": "none", "dimensions_of_bonding": 3, "is_polar": true, "nearest_neighbours_Å": {"Ge–N": 1.78, "Mg–N": 2.0}, "neighbours": {"Mg1 and Mg2": "4 N at 2.00 to 2.15 Å [MgN₄ tetrahedron, angles 98 to 115°]", "Ge1 and Ge2": "4 N at 1.78 to 1.96 Å [GeN₄ tetrahedron, angles 106 to 114°]", "N1 and N3": "2 Ge at 1.85 to 1.88 Å (114 to 118° apart) and 2 Mg at 2.08 to 2.10 Å", "N2": "1 Ge at 1.78 Å and 3 Mg (2 at 2.00 and 1 at 2.02 Å)", "N4": "3 Ge (1 at 1.91 and 2 at 1.96 Å) and 1 Mg at 2.15 Å"}, "shortest_distances_of_other_pairs_Å": {"Mg–Ge": 3.11, "Mg–Mg": 3.15, "Ge–Ge": 3.15}, "lowest_mixture_of_other_formulas": [{"formula": "Ge3N4", "space_group": "P6_3/m", "share_of_atoms": 0.583, "formation_energy_eV_per_atom": -0.164, "structure_is_from": "the Materials Project"}, {"formula": "Mg3N2", "space_group": "Ia-3", "share_of_atoms": 0.417, "formation_energy_eV_per_atom": -0.922, "structure_is_from": "the Materials Project"}], "energy_above_that_mixture_meV_per_atom": -156}, "measured": ["Measured on MgGeN2 (Pna21): band gap 4.28 eV (film, optical transmittance).", "Measured on MgGeN2 (Pna21): density 4.41 g/cm³ (X-ray density, X-ray powder diffraction)."], "notes_on_the_results": {"notes": ["Through its 4 N, each Mg shares corners with 5 Mg (Mg–N–Mg 98 to 106°) and 7 Ge. Through its 4 N, each Ge shares corners with 7 Mg and 5 Ge (Ge–N–Ge 107 to 118°).", "The crystal lies 99 meV per atom above another structure of this formula, one from the Materials Project in space group Pna2_1. That structure has a formation energy of −0.734 eV per atom and 11.7 Å³ per atom, and is listed with 16 atoms in its primitive cell. On its own mesh of k-points, that structure's gap is 3.4 eV in r²SCAN. The Materials Project or the COD lists a sample in that space group.", "No moments survive from a start with parallel spins.", "The band gap is indirect, from the zone-boundary point k = (1, 0, −0.5) to Γ. The least direct gap lies at Γ. Here k is in the reciprocal axes of the conventional cell."]}, "run_times": {"relaxation_and_ground_state": ["The learned potential PET-MAD, first guess at the structure, which DFT may not use (8 atoms): 13 s on 4 vCPUs (AMD EPYC).", "r²SCAN single point, 2 runs (8 atoms): 13 s (96 k-points, spin-polarised) and 16 s (432 k-points) on 4 vCPUs.", "r²SCAN relaxation (8 atoms, 96 k-points, 5 steps): 11 s on 4 vCPUs (Intel Xeon).", "r²SCAN single point with band energies, 2 runs (8 atoms, 96 k-points): 7 s (bands at 28 k-points) and 24 s (bands at 183 k-points) on 4 vCPUs.", "Together these used 5.6 vCPU-minutes."]}}